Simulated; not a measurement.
{"formula": "CsTlMn2Br6", "space_group": "C2/c", "property": "altermagnetism and spin splitting", "method": {"name": "r²SCAN+U+rVV10 (U = 1.7 eV on Mn)", "program": "dft", "known_error": "Its classing of a given order agreed with a second analysis for all 137 antiferromagnets in our tests, so it is as sure as the calculated order and structure."}, "notes": ["These values belong to the calculated collinear order, which may well not be the real one, and another order would have others.", "The values leave out spin–orbit coupling.", "The remaining notes are on the crystal's structure and ground state.", "In our tests on five chlorides and bromides, the gap in r²SCAN with a U was up to 1.5 eV too narrow.", "With spin–orbit coupling a gap in r²SCAN+U+rVV10 is usually too narrow, so it needn't be nearer the real one than the gap without.", "r²SCAN+U+rVV10 can choose the wrong magnetic order, or give one to a crystal that really has none."], "caution": "Some of these results are doubtful; see the notes after them.", "values": {"is_altermagnet": false, "largest_spin_moment_within_a_sphere_μB": 4.4, "best_other_order_less_best_altermagnet_meV_per_magnetic_atom": -0.2}, "structure": {"cell": {"a": 15.06, "b": 12.754, "c": 7.692, "beta": 107.68}, "sites": [["Cs", "4e", 0, 0.1999, 0.25], ["Tl", "4e", 0, 0.639, 0.25], ["Mn", "8f", 0.2193, 0.0837, 0.7528], ["Br", "8f", 0.1099, 0.4378, 0.1601], ["Br", "8f", 0.1306, 0.034, -0.0195], ["Br", "8f", 0.1852, 0.2699, 0.6749]], "relaxed_in": "r²SCAN+U+rVV10 (U = 1.7 eV on Mn)", "starting_structure": "a calculated one from the Alexandria database"}, "ground_state": {"method": "r²SCAN+U+rVV10", "program": "dft", "energy_above_hull_meV_per_atom": 96, "magnetic_order": "antiferromagnetic"}, "notes_on_the_results": {"notes": ["In the calculated order, spins are opposed in all of the Mn–Mn pairs at 4.40 Å and in all at 5.58 Å. The real crystal's pattern can be another.", "It isn't an altermagnet, since a translation takes one spin's atoms to the other's, which makes the two spins' bands the same at every k-point. Of the orders that were searched, the best altermagnet lies within 0.5 meV per Mn of it, which is too close to rank. That compares the best order of each sort on the structure and k-points of the search's rougher runs, and so leaves out what each gains by relaxing.", "The remaining notes are on the crystal's structure and ground state.", "The crystal's relaxation moved far from the starting structure.", "The ground state's band edges weren't searched for again with spin–orbit coupling, so its gap with that may be too wide."]}}